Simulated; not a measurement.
{"formula": "MnPd5Zn6", "space_group": "Immm", "property": "relaxed structure and formation energy", "method": {"name": "r²SCAN", "program": "dft", "known_error": "On magnetic metals in our tests, it missed measured formation enthalpies by 0.08 eV per atom and volumes by 2% on average. Its competing phases and elements may have used any of our builds. Put on one zero, their energies agreed within 0.13 meV per atom in nine of ten, but about one magnetic run in fifty ended in another state."}, "notes": ["A learned potential took the relaxation's first steps, and DFT finished it. No distortion of lower symmetry was looked for, except any that an order of spins or orbitals brings, so the crystal may be unstable against one.", "The hull is built from a list of measured and predicted phases of these elements, in the same method. Most of those were relaxed by a learned potential and then loosely by DFT, which in a few left the potential's cell as it was.", "In our tests the cohesive energies of 22 transition metals missed by 0.4 eV per atom on average, and a compound carries its elements' errors in proportion.", "The states at the Fermi level are averaged over about 0.1 eV.", "A label such as Pd1 counts that element's sites, in the structure's order.", "The formation energy is relative to antiferromagnetic δ-Mn (lower in r²SCAN than its usual form), fcc Pd (ferromagnetic in r²SCAN, unlike the real metal; the moments lower that metal by about 10 meV per Pd atom) and hcp Zn.", "Our list of phases has no other structure of this formula, so none was compared.", "r²SCAN can give a metal moments that are too large, or that the real one lacks, and can choose the wrong order."], "caution": "Some of these results are doubtful; see the notes after them.", "values": {"formation_energy_eV_per_atom": -0.509, "energy_above_hull_meV_per_atom": 7, "cohesive_energy_eV_per_atom": 3.22, "band_gap_eV": 0.0, "states_at_fermi_level_per_eV_per_atom": 0.26, "unenhanced_sommerfeld_coefficient_mJ_per_K2_per_mol_of_atoms": 0.61, "density_g_per_cm3": 9.65, "volume_Å3_per_atom": 14.04, "magnetic_order": "ferromagnetic", "kind_of_order_is_decided_in_this_method": false, "net_moment_μB_per_formula_unit": 3.76, "dimensions_of_bonding": 3, "is_polar": false, "nearest_neighbours_Å": {"Pd–Zn": 2.59, "Mn–Zn": 2.72}, "neighbours": {"Mn": "8 Zn at 2.72 Å and 4 Pd at 2.75 Å [cuboctahedron]", "Pd1": "8 Zn (4 at 2.59 and 4 at 2.65 Å) and 4 Pd at 2.89 Å [cuboctahedron]", "Pd2": "8 Zn (6 at 2.62 and 2 at 2.64 Å) and 4 Pd (2 at 2.89 and 2 at 2.91 Å) [cuboctahedron]", "Pd3": "8 Zn (2 at 2.62, 4 at 2.69 and 2 at 2.70 Å), 2 Mn at 2.75 Å and 2 Pd at 2.91 Å [cuboctahedron]", "Zn1": "6 Pd (2 at 2.59, 2 at 2.62 and 2 at 2.64 Å), 2 Mn at 2.72 Å and 4 Zn at 2.88 Å", "Zn2": "7 Pd at 2.62 to 2.70 Å, 1 Mn at 2.72 Å and 4 Zn (2 at 2.80 and 2 at 2.88 Å) [cuboctahedron]"}, "lowest_mixture_of_other_formulas": [{"formula": "PdZn", "space_group": "P4/mmm", "share_of_atoms": 0.708, "formation_energy_eV_per_atom": -0.596, "structure_is_from": "the Materials Project"}, {"formula": "PdZn3", "space_group": "I4/mmm", "share_of_atoms": 0.167, "formation_energy_eV_per_atom": -0.376, "structure_is_from": "the Materials Project"}, {"formula": "Mn4PdZn", "space_group": "P4/mmm", "share_of_atoms": 0.125, "formation_energy_eV_per_atom": -0.253, "structure_is_from": "our own calculations"}], "energy_above_that_mixture_meV_per_atom": 7}, "structure": {"cell": {"a": 4.027, "b": 6.918, "c": 12.098}, "sites": [["Mn", "2a", 0, 0, 0], ["Pd", "2d", 0.5, 0, 0.5], ["Pd", "4i", 0, 0, 0.3282], ["Pd", "4j", 0.5, 0, 0.155], ["Zn", "4h", 0, 0.2359, 0.5], ["Zn", "8l", 0, 0.2576, 0.17]], "relaxed_in": "r²SCAN", "before_relaxation": {"source": "a calculated one from the Alexandria database", "space_group": "Immm", "cell": {"a": 4.074, "b": 7.017, "c": 12.148}, "sites": [["Mn", "2a", 0, 0, 0], ["Pd", "2d", 0.5, 0, 0.5], ["Pd", "4i", 0, 0, 0.329], ["Pd", "4j", 0.5, 0, 0.1561], ["Zn", "4h", 0, 0.2392, 0.5], ["Zn", "8l", 0, 0.2556, 0.1688]]}}, "notes_on_the_results": {"notes": ["The magnetic order is undecided, since the lowest states are too close to rank with confidence."]}, "run_times": {"relaxation_and_ground_state": ["The learned potential PET-OMat, first guess at the structure, which DFT may not use (12 atoms): 8 s on 4 vCPUs (AMD EPYC).", "r²SCAN single point (12 atoms, 48 k-points, spin-polarised): 12 s on 4 vCPUs (AMD EPYC).", "r²SCAN single point, 11 runs (spin-polarised): from 10 s (12 atoms, 300 k-points, light settings) to 2.4 min (48 atoms, 120 k-points) on 16 vCPUs (AMD EPYC), summing to 6.8 min.", "r²SCAN relaxation, 4 runs (spin-polarised, 5 steps): from 23 s (12 atoms, 243 k-points) to 1.9 min (48 atoms, 120 k-points) on 16 vCPUs (AMD EPYC), summing to 3.9 min.", "r²SCAN single point with band energies (12 atoms, 480 k-points, bands at 233 k-points, spin-polarised): 42 s on 16 vCPUs (AMD EPYC).", "Together these used 3.1 vCPU-hours."]}}